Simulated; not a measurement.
{"formula": "C4H5CuN2S3", "space_group": "P2_1/c", "property": "Bader charges", "method": {"name": "r²SCAN+rVV10, with Bader's analysis of the density", "program": "our DFT code", "known_error": "In our tests on over 100 crystals, our DFT code's and VASP's mean charges of an element differed by 0.01 e in the median, and by about 0.3 e at most, in perchlorates, where our DFT code's match a calculation with all the electrons."}, "notes": ["Sites are numbered by element in the order of the structure's list, and are given only where an element's atoms differ by 0.05 e or more.", "A Bader charge is not an oxidation state: in a salt it's usually smaller, and in an alloy it also counts how the atoms share the space.", "Our own script averages the atoms' charges, and gives any maximum of the density on a bond between two like atoms of a non-metal or metalloid to those atoms.", "The remaining notes are on the crystal's structure and ground state.", "r²SCAN+rVV10 puts Cu's and Ag's filled d levels too high, so such a compound's gap is typically 0.6 to 1.1 eV too narrow, and can close."], "structure": {"cell": {"a": 5.797, "b": 19.68, "c": 6.655, "beta": 105.34}, "sites": [["Cu", "4e", 0.1744, 0.2007, 0.2008], ["C", "4e", 0.2256, 0.142, 0.7883], ["C", "4e", 0.31, 0.6519, 0.2388], ["C", "4e", 0.3947, 0.0302, 0.6979], ["C", "4e", 0.4345, 0.59, 0.779], ["N", "4e", 0.4193, 0.1501, 0.722], ["N", "4e", 0.4948, 0.6776, 0.2449], ["H", "4e", 0.2952, 0.5874, 0.6314], ["H", "4e", 0.2964, 0.0208, 0.5363], ["H", "4e", 0.3493, 0.5933, 0.9062], ["H", "4e", 0.4761, 0.1975, 0.6975], ["H", "4e", 0.4837, 0.516, 0.2685], ["S", "4e", 0.0436, 0.2054, 0.8253], ["S", "4e", 0.0569, 0.8867, 0.7271], ["S", "4e", 0.1761, 0.0566, 0.8359]], "relaxed_in": "r²SCAN+rVV10", "starting_structure": "a measured one from the Crystallography Open Database"}, "values": {"mean_charges_e": {"Cu": 0.63, "C": 0.24, "N": -1.35, "H": 0.15, "S": 0.1}, "charges_of_unlike_sites_e": {"C1": 0.19, "C2": 0.53, "C3": -0.1, "C4": 0.36, "N1": -1.27, "N2": -1.43, "H1": 0.07, "H2": 0.06, "H3": 0.08, "H4": 0.48, "H5": 0.08, "S1": -0.02, "S2": 0.15, "S3": 0.18}, "mean_basin_volumes_Å3": {"Cu": 13.4, "C": 8.8, "N": 16.1, "H": 5.4, "S": 24.9}}, "ground_state": {"method": "r²SCAN+rVV10", "program": "our DFT code", "energy_above_hull_meV_per_atom": 188, "magnetic_order": "none"}, "notes_on_the_results": {"notes": ["The remaining notes are on the crystal's structure and ground state.", "Its volume ends 6% smaller than in the measured structure from which it began. The calculation leaves out thermal and zero-point expansion."]}, "run_times": {"this_property": ["Our DFT code, r²SCAN+rVV10 single point with Bader charges (60 atoms, 56 k-points): 54 s on 16 vCPUs (AMD EPYC)."]}}